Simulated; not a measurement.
{"formula": "Ca2Ni3IrAs4", "space_group": "P-4m2", "property": "plasma frequency and Fermi velocity", "method": {"name": "r²SCAN", "program": "The DFT code and BoltzTraP2 26.3.1", "known_error": "In our tests on 28 metals, its plasma frequencies missed the measured ones by 13% in the median and were mostly too high, most of all in the magnets Fe and FeSn, at 1.7 and 2.6 times the measured."}, "notes": ["BoltzTraP2 interpolated the bands from 1932 irreducible k-points. The sums over the Fermi surface are at 300 K, without spin–orbit coupling. The plasma frequency is Drude's, unscreened. All electrons are taken to have one mean free path λ, which isn't calculated. Correlations that make electrons heavier are left out.", "These are the figures of the magnetic order that is given, and can change much with that order.", "The remaining notes are on the crystal's structure and ground state.", "r²SCAN can give a metal moments that are too large, or that the real one lacks, and can choose the wrong order."], "caution": "The crystal's structure or ground state is in some doubt; see the notes after the results.", "values": {"plasma_frequency_eV": 3.76, "rms_fermi_velocity_1e5_m_per_s": 4.1, "resistivity_times_mean_free_path_1e-16_ohm_m2": 17.0, "lowest_plasma_frequency_eV": 3.33, "highest_plasma_frequency_eV": 3.96, "resistivity_times_mean_free_path_along_best_axis_1e-16_ohm_m2": 15.3, "resistivity_times_mean_free_path_along_worst_axis_1e-16_ohm_m2": 21.9, "spin_polarisation_of_current_percent": -1}, "structure": {"cell": {"a": 4.119, "c": 9.752}, "sites": [["Ca", "2g", 0, 0.5, 0.2551], ["Ni", "1a", 0, 0, 0], ["Ni", "2g", 0, 0.5, 0.62], ["Ir", "1b", 0.5, 0.5, 0], ["As", "1c", 0.5, 0.5, 0.5], ["As", "1d", 0, 0, 0.5], ["As", "2g", 0, 0.5, 0.8581]], "relaxed_in": "r²SCAN", "starting_structure": "a calculated one from the Alexandria database"}, "ground_state": {"method": "r²SCAN", "program": "dft", "energy_above_hull_meV_per_atom": 35, "magnetic_order": "ferromagnetic", "kind_of_order_is_decided_in_this_method": false}, "notes_on_the_results": {"notes": ["The plasma frequency is 3.96 eV in the ab plane and 3.33 along c, with a root mean square of 3.76.", "The resistivity times λ is 15.3 × 10⁻¹⁶ Ω m² in the ab plane and 21.9 along c, with a harmonic mean of 17.0.", "The mean plasma frequency is 2.65 eV for the majority spin and 2.67 eV for the minority spin, which add in squares. In these sums the two spins have 0.24 and 0.30 states per eV and atom, with root-mean-square velocities of 4.34 and 3.89 × 10⁵ m/s. With one relaxation time, the current's spin polarisation is 1%, in favour of the minority spin.", "The remaining notes are on the crystal's structure and ground state.", "The magnetic order is undecided, since the lowest states are too close to rank with confidence."]}, "run_times": {"this_property": ["r²SCAN single point with band energies, 12 runs (10 atoms, 576 k-points, spin-polarised): from 31 s (bands at 126 k-points) to 1.9 min (bands at 644 k-points) on 16 vCPUs (AMD EPYC), summing to 13 min.", "BoltzTraP2, band interpolation and Boltzmann transport, 5 runs (10 atoms): from 6 s (10 bands, 56 irreducible k-points) to 30 s (12 bands, 1,932 irreducible k-points) on 4 vCPUs (AMD EPYC), summing to 62 s.", "Together these used 3.5 vCPU-hours."]}}